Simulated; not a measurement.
{"formula": "Cu2CrSe4", "space_group": "P-42m", "property": "piezoelectric response", "method": {"name": "r²SCAN+rVV10, from the Berry phases and stresses of strained cells, the Born charges and the vibrations at Γ, at 0 K, with the response to a field in r²SCAN", "program": "dft", "known_error": "In our tests of r²SCAN on three crystals like wurtzite, d₃₃ was 2 to 20% from the measured one, and a soft crystal's coefficients, or those whose electrons' and atoms' parts largely cancel, can be much further off."}, "notes": ["The coefficients are the independent ones of one domain, in Voigt's notation, with x along a and y in the plane of a and b. e is for a held strain, and d for a free crystal. Both change sign in the inverted crystal.", "The remaining notes are on the crystal's structure and ground state.", "r²SCAN+rVV10 puts Cu's and Ag's filled d levels too high, so such a compound's gap is typically 0.6 to 1.1 eV too narrow, and can close."], "values": {"largest_longitudinal_e_C_per_m2": 0.16, "largest_longitudinal_d_pC_per_N": 6.9, "largest_shear_d_pC_per_N": 13.1, "size_of_hydrostatic_d_pC_per_N": 0.0, "largest_longitudinal_g_mV_m_per_N": 74.4, "largest_thickness_coupling_k2_percent": 0.7, "largest_shear_thickness_coupling_k2_percent": 2.3, "largest_clamped_film_e31f_C_per_m2": 0.3, "largest_harvesting_figure_GPa": 1.1, "e_C_per_m2": {"e14": 0.09, "e36": 0.23}, "d_pC_per_N": {"d14": 11.3, "d36": 13.1}, "elastic_constants_GPa": {"C11": 91.8, "C12": 17.7, "C13": 10.6, "C33": 34.8, "C44": 8.0, "C66": 17.4}}, "structure": {"cell": {"a": 5.37, "c": 5.41}, "sites": [["Cu", "2e", 0.5, 0, 0], ["Cr", "1a", 0, 0, 0], ["Se", "4n", 0.2342, 0.2342, 0.258]], "relaxed_in": "r²SCAN+rVV10", "starting_structure": "a calculated one, made by putting other elements into a structure from the Materials Project or the Crystallography Open Database and relaxing it with the learned potential PET-OMat"}, "ground_state": {"method": "r²SCAN+rVV10", "program": "dft", "energy_above_hull_meV_per_atom": 152, "magnetic_order": "none"}, "notes_on_the_results": {"notes": ["The longitudinal e is largest in size along (x, y, z) = (0.58, 0.58, 0.58), at +0.16 C/m². Of that, −0.34 comes from the electrons with the atoms held, and +0.50 from the atoms' shifts.", "A plate's most nearly longitudinal thickness vibration has a coupling k² of up to 0.7%, with the plate's normal along (x, y, z) = (0.48, 0.48, 0.74). Along it, the static permittivity with the cell held is 9.8, and the stiffness against stretching is 39 GPa. A shear thickness vibration's k² is up to 2.3%, with the normal along (x, y, z) = (0.62, 0.00, 0.79). Its motion is along (x, y, z) = (0.00, 1.00, 0.00), with an e of 0.15 C/m² in size and a stiffness at zero field of 11.6 GPa. The static permittivity along that normal is 9.7.", "In a film that its substrate holds in the plane, the transverse coefficient e₃₁,f, which is the charge on its faces for a stretch in the plane, is up to 0.30 C/m² in size, with the film's normal along (x, y, z) = (0.33, 0.33, 0.88). With that normal, e₃₁,f is −0.30 C/m² for a stretch along (x, y, z) = (0.71, −0.71, 0.00), against 0.00 for one across that. Of the −0.30, +0.33 comes from the electrons with the atoms held, and −0.63 from the atoms' shifts, to which the vibration at 111 cm⁻¹ (85% Se and 13% Cr, by kinetic energy) gives −0.36. The harvesting figure e₃₁,f²/ε is up to 1.1 GPa, with the normal along (x, y, z) = (0.31, 0.31, 0.90), where the film's relative permittivity is 9.4.", "In size, the largest longitudinal d is 6.9 pC/N, along (x, y, z) = (0.58, 0.58, 0.58). The largest voltage coefficient g of a plate with electrodes on its faces, which is d over the free crystal's permittivity, both along its normal, is 74.4 mV m/N, along (x, y, z) = (0.56, 0.56, 0.60). The largest shear coefficient of any cut is 13.1 pC/N in size, with the field along c, and the shear in the plane normal to the field. The crystal isn't polar, so an equal pressure on all sides gives no polarisation.", "The remaining notes are on the crystal's structure and ground state.", "Another structure of this formula, one built by analogy with a form of Cu₂WSe₄, in space group I-42m, lies 8 meV per atom below the crystal."]}, "run_times": {"this_property": ["r²SCAN+rVV10 finite-difference Γ-point phonons with their ground state (7 atoms, 250 k-points): 2.1 min on 16 vCPUs (Intel Xeon).", "r²SCAN DFPT permittivity and Born charges with their ground state (7 atoms, 250 k-points, 686-point k-mesh for the density and further k-points of its own for the field's response): 1.8 min on 4 vCPUs (Intel Xeon 6975P-C).", "r²SCAN+rVV10 single point with Berry-phase polarisation (7 atoms, 9×9×9 k-mesh): 74 s on 4 vCPUs (Intel Xeon).", "r²SCAN+rVV10 single point with Berry-phase polarisation, 4 runs (7 atoms, 9×9×9 k-mesh): 23 to 46 s each on 16 vCPUs (Intel Xeon), summing to 2.3 min.", "Together these used 84 vCPU-minutes."]}}